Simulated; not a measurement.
{"property": "adsorption energy beyond DFT", "adsorbate": "AlMe2Cl", "adsorbate_name": "chlorodimethylaluminium", "adsorbate_formula": "C2H6AlCl", "surface": "bare Pt(111)", "series": ["Adsorption of the methylaluminium chlorides on bare Pt(111), changing the number of Cl", "Adsorption of compounds of Al on bare Pt(111), changing the ligands", "Adsorption of AlMe2Cl on the close-packed faces of bare metals, changing the metal"], "definition": "The energy of the slab with one adsorbate, less those of the relaxed clean slab and the free adsorbate, so that a negative one means binding. It has no zero-point, thermal or spin–orbit term.", "slab": "The slab was cut from the bulk crystal, with 4 atomic layers. The lowest 2 are held at the bulk's places. Its cell has 64 Pt, and one adsorbate on one side, which is 0.94 per nm².", "structures": "A value beyond DFT is from single points on r²SCAN+rVV10's lattice and structures, and not at its own minimum. The structure with the adsorbate is the lowest found in which it stays whole, from poses that learned potentials proposed. Its Al is bonded to 3 Pt of the surface; 2 of its C are each bonded to 1 Pt of the surface.", "methods": {"RPA": "Exact exchange and the RPA's correlation on PBEsol's orbitals, with PAW, cutoffs of 570 eV for the orbitals and 200 eV for the response, and the DFT code's own corrections for that cutoff and for the mesh. It takes the whole slab, without spin, in a cell 24 Å high, with a shifted 2×2 mesh, and the free adsorbate in a box. The slab has Fermi–Dirac smearing of 0.1 eV.", "the functionals": "Plane-wave PAW DFT, with a dipole correction and Gaussian smearing of 0.2 eV, extrapolated to none. r²SCAN+rVV10 relaxed the slabs at a cutoff of 570 eV with a Γ-centred 3×3 mesh. rev-vdW-DF2 and vdW-DF2 each relaxed the lowest structure and its references again, with no search of its own (so a looser form may be lower in it) and with the slab scaled to its own lattice, at 510 eV (570 for vdW-DF2). The free adsorbate is in a box, at Γ with 0.01 eV of smearing, relaxed from a conformer that the learned potential OrbMol chose. The DFT code's cutoffs are the middle of a smooth edge, and its single points have its search for lower electronic states. The slab's runs have no spin."}, "known_errors": {"beyond DFT": "This sort of face and adsorbate is unchecked against measurements. Against 16 measured energies of NH₃ and small organic molecules on Cu, Ag, Au and Pt, RPA erred by 0.12 eV (18%) on average, and missed our marks for changes between like cases; r²SCAN+rVV10 erred by 0.22 eV (31%) in the same cases. In tests of convergence alone, a finer mesh or a higher response cutoff moved the RPA by 0.01 eV (1%) on average.", "the functionals": "Against 16 measured energies of NH₃ and small organic molecules on Cu, Ag, Au and Pt, r²SCAN+rVV10 failed our check. It missed them by 0.22 eV on average (31% of their mean), always binding too strongly, and changes between like cases by 0.22 eV (42%). The other methods' errors in the energies were 11% in rev-vdW-DF2, 34% in vdW-DF2 and 55% in RPBE (4 cases). None of those adsorbates had Al or Cl. Against the RPA on its own structures, on Cu, Ru, Mo and TiN, r²SCAN+rVV10 bound molecules more strongly by 0.42 eV on average (44%, in 38 cases), and atoms and radicals by 0.45 eV (12%, in 17). rev-vdW-DF2 did so by 21% and 13%. In 70 random cases, two searches that were at least as thorough as this one differed by over 0.05 eV in five (by up to 1.2 eV, or about 50%), and in a sixth only one of them found a minimum with the molecule whole. So a lower structure is missed in a few per cent or more. In 25 cases, 1.3 to 2 times the area moved the energy by 0.02 eV on average (1%), and 0.19 at most. On ten metallic faces two more held layers moved CO's and O's energies by 0.06 eV on average (2%), and by 0.13 at most."}, "notes": ["The energies here count from the unsheared slab, with the crystal's own stacking.", "The energies count from a single molecule, but its vapour can be largely dimers or larger clusters, from which it would bind less strongly."], "doubts": ["Some of these results are doubtful; see the notes after them."], "adsorption_energy_eV": {"RPA": -2.23, "r²SCAN+rVV10": -2.72}, "agreement": "All the methods agree on the sign.", "structure": {"about": "In Å, from the slab's nearest atom, with z along the outward normal.", "cell_ang": [[11.102, 0.0, 0.0], [-5.551, 9.615, 0.0], [0.0, 0.0, 28.0]], "adsorbate": ["Al -1.73 0.68 1.65", "C -1.38 3.05 2.04", "H -2.38 3.19 2.46", "H -0.86 4.01 2.05", "H -0.78 2.42 2.72", "C 0.50 -0.20 2.04", "H 0.25 0.63 2.72", "H 1.59 -0.23 2.05", "H 0.12 -1.14 2.46", "Cl -2.49 0.24 3.56"], "nearest_atoms_of_the_slab": ["Pt 0.00 0.00 0.00", "Pt -1.45 2.51 0.00", "Pt -2.93 -0.01 -0.26", "Pt 2.75 0.04 -0.30", "Pt -0.05 4.87 -0.30", "Pt -2.87 4.86 -0.30", "Pt 1.32 -2.40 -0.30", "Pt -4.26 2.44 -0.27", "Pt -1.47 -2.40 -0.27", "Pt 1.36 2.46 -0.27"]}, "notes_on_the_results": {"doubts": ["It counts as whole, but has 2 Al–C bonds stretched by over 18%, and so has gone part of the way to a reaction."]}, "run_times": ["the RPA on PBEsol's orbitals, in the DFT code, 2 runs (64 to 74 atoms): 206 to 225 s each on one H200.", "the RPA on PBEsol's orbitals, for the free adsorbate, in the DFT code (10 atoms): 28 s on one H100."]}